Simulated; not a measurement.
{"material": "amorphous SiO₂/largely crystalline HfO₂ with an oxide layer of Sr", "family": "dipole layers between amorphous silica and largely crystalline hafnia", "design": {"dopant": "Sr", "codopant": null, "share": 50}, "added_cations_1e14_per_cm2": {"Sr": 7.26}, "method": "Learned potentials made this structure. NEP89 quenched the two films, and PET-MAD relaxed them, and then, with every mass set to 25 u, melted the middle of the stack at 5000 K, held it at 3200 K for 4.5 ps, cooled it to 1400 K in 9 ps and then to 100 K, and relaxed it. r²SCAN at 500 eV (PAW, Γ point, dipole correction) then relaxed it for up to 12 steps, towards 0.12 eV/Å. Atoms tagged 0 stayed where the potentials put them, and those tagged 2 moved as one body. The undoped stacks' and crystalline oxides' values were calculated beforehand in the DFT code, with the same PAW files. A threshold shift is the vacuum step of a blank, which is the same stack with a layer of HfO₂, less this stack's.", "check_against_measurements": "This method missed its check: for six elements, differences between mean shifts were 0.32 V off, where 0.25 was allowed and predicting no change gives 0.44. That supports a large change's direction, and not its size. The other quantities are unchecked. Measured with Sr alone, in other stacks: the most negative of five caps of unknown dose (Kirsch et al., Applied Physics Letters, 2008), whose shifts were 0.25 to 0.6 V in size (Sivasubramani et al., VLSI Symposium 2007).", "limits": "There is no silicon channel, gate metal or fixed charge, and the layer was put at the interface by hand. The potentials have no explicit long-range electrostatics. PET-MAD's energies favour large dipoles more than r²SCAN's do, so it probably exaggerates differences between layers. The slab's free faces can set its gap. The melt's height is fixed by an assumed volume for each oxide, which the added thickness mostly repeats.", "note": "This is one small glass. Its step scatters from glass to glass by 0.6 to 1.2 V, depending on the layer, so only the mean of many is a prediction. A state's shares are as the DFT code divides it among the atoms, and another division would give other shares.", "zero_of_the_shifts": "The blank only adds HfO₂ to HfO₂, which should shift nothing, yet its vacuum step lies 0.26 ± 0.05 V from that of the stack with no layer, for an unknown cause. So the zero of these shifts is unsure by about that much, and those from the blank were mostly more negative than the measured ones.", "threshold_shift_of_all_cells_V": {"mean": -1.185, "standard_error": 0.085, "cells": 127, "mean_from_the_stack_with_no_layer": -0.909}, "r2SCAN": {"vacuum_step_hafnia_less_silica_eV": 0.315, "slab_gap_eV": 3.707, "highest_filled_state_shares": {"Si": 0.0, "O": 0.96, "Hf": 0.04, "Sr": 0.0}, "lowest_empty_state_shares": {"Si": 0.2, "O": 0.66, "Hf": 0.01, "Sr": 0.12}, "threshold_shift_V": -2.29, "largest_force_left_eV_per_angstrom": 0.062, "dopants": {"Sr": {"effective_coordination_number": 5.24, "oxygen_bond_angstrom": 2.528, "share_of_its_oxygens_on_Si": 0.64, "share_of_its_oxygens_on_Hf": 0.54}}, "Si_O_Si_bridges": 41, "oxygens_on_one_Si": 14, "O_O_bonds": 0}, "structure_from_the_learned_potentials": {"cell_angstrom": [10.5, 10.5, 29.0], "elements": "Si Si O O O Si O Si Si O O Si O O Si O O O O O O Si O O Si Si Si Si O O O Si O O O O Si O Si O O O O O Si O O O Si O O Si O Si O O Si O O O Si O Si O O O O O Si O Si O O O O Hf O Hf O Hf O O Hf O Hf Hf O O Hf O O O Hf O Hf O Hf O O O Hf O Hf O Hf Hf O Hf O O O O O O O O O O O O Hf O O O O Hf Hf O O Hf O O O Hf Hf Hf O Hf O O Hf O O O O Sr Sr Sr Sr O Sr O O O Sr O Sr O O Sr", "tags": "0110110001000111101101101011110110011101111111001001001110100000110001002121111122221222211212122111112211122121112121212212121212222122211122111111111111111111", "positions_angstrom": [[5.265, 9.789, 6.176], [7.574, 5.753, 9.26], [1.078, 7.445, 14.747], [4.364, 3.748, 6.581], [8.74, 5.377, 10.342], [1.227, 7.142, 11.375], [2.082, 4.79, 7.232], [4.171, 7.804, 8.19], [0.012, 1.104, 6.903], [3.867, 9.546, 11.834], [4.382, 6.175, 7.909], [0.307, 8.926, 5.912], [2.952, 1.602, 7.386], [7.542, 8.227, 12.397], [9.97, 8.582, 11.066], [3.62, 2.997, 14.38], [7.024, 5.698, 12.93], [5.263, 8.869, 7.554], [6.846, 2.595, 10.613], [9.384, 9.902, 11.806], [6.665, 4.502, 8.702], [3.946, 8.012, 11.386], [1.723, 2.901, 9.158], [0.81, 10.486, 6.015], [7.907, 9.773, 12.56], [8.231, 9.89, 6.148], [0.505, 8.667, 15.63], [6.702, 6.896, 11.925], [1.007, 5.866, 10.444], [1.863, 9.035, 16.496], [0.596, 0.721, 8.401], [3.894, 3.785, 15.76], [9.961, 1.746, 13.676], [3.448, 6.298, 5.54], [4.139, 8.991, 5.25], [10.249, 7.336, 12.115], [3.356, 0.565, 11.537], [4.653, 1.519, 11.639], [2.056, 1.378, 8.719], [2.694, 7.139, 12.019], [9.133, 8.304, 9.745], [0.174, 10.093, 14.832], [6.719, 6.722, 10.293], [6.579, 2.479, 13.229], [10.254, 4.806, 10.291], [6.892, 0.219, 11.788], [1.498, 8.148, 5.12], [10.365, 4.466, 8.708], [9.411, 0.631, 14.692], [6.758, 9.815, 5.49], [2.825, 8.132, 7.331], [5.795, 3.466, 9.642], [8.307, 6.558, 8.001], [2.994, 7.885, 5.724], [4.019, 7.965, 9.782], [2.706, 0.638, 9.996], [6.255, 1.723, 11.865], [8.932, 0.849, 6.54], [1.056, 8.643, 10.639], [9.318, 9.075, 5.222], [3.603, 5.219, 6.801], [0.397, 2.699, 6.793], [4.455, 2.186, 7.188], [5.073, 0.924, 6.351], [4.725, 4.2, 10.521], [10.311, 3.725, 11.45], [5.297, 2.321, 8.587], [10.45, 8.149, 7.33], [1.056, 3.74, 7.901], [5.127, 7.284, 12.215], [9.045, 8.014, 8.159], [8.076, 9.159, 7.582], [2.096, 5.72, 23.82], [7.249, 2.087, 17.948], [9.091, 5.72, 23.816], [9.115, 8.536, 18.426], [5.639, 9.814, 20.197], [3.823, 5.986, 19.741], [2.114, 7.076, 20.032], [7.412, 0.736, 19.675], [9.084, 2.911, 23.876], [2.09, 0.47, 23.826], [0.342, 1.762, 23.454], [0.346, 0.508, 21.87], [9.125, 2.89, 17.474], [9.098, 9.599, 22.356], [9.096, 0.471, 23.828], [0.342, 3.234, 22.068], [3.843, 7.01, 23.452], [3.719, 7.297, 18.036], [5.471, 1.828, 19.694], [5.593, 8.16, 23.879], [7.404, 5.932, 19.731], [5.589, 0.47, 23.812], [2.068, 8.542, 18.551], [7.351, 0.503, 21.87], [2.094, 4.348, 22.348], [9.006, 4.15, 15.88], [1.95, 4.547, 20.179], [9.155, 1.879, 19.528], [5.702, 3.434, 18.48], [8.882, 1.267, 16.068], [9.089, 4.345, 22.35], [7.329, 5.756, 21.87], [0.248, 5.902, 19.79], [3.903, 0.54, 19.814], [2.287, 1.809, 19.543], [5.586, 4.35, 22.352], [2.096, 2.912, 23.877], [9.111, 7.193, 19.945], [2.093, 8.162, 23.878], [0.454, 7.2, 18.178], [2.133, 9.829, 20.21], [0.3, 9.787, 18.378], [7.348, 8.48, 22.067], [3.922, 9.886, 18.204], [5.589, 5.718, 23.83], [9.033, 9.901, 20.181], [3.831, 0.501, 21.865], [0.508, 2.011, 17.729], [5.594, 9.591, 22.349], [5.586, 2.91, 23.877], [7.205, 4.709, 18.064], [3.844, 8.476, 22.059], [7.341, 9.883, 18.167], [3.838, 1.761, 23.446], [1.917, 3.452, 18.414], [3.84, 3.224, 22.051], [5.688, 4.575, 20.233], [7.343, 7.009, 23.454], [0.346, 8.48, 22.057], [0.348, 5.757, 21.865], [7.336, 3.23, 22.057], [0.34, 0.774, 19.635], [0.346, 7.014, 23.448], [2.095, 9.598, 22.35], [3.848, 5.753, 21.868], [5.596, 8.513, 18.321], [5.663, 8.458, 16.3], [7.419, 7.324, 18.102], [7.339, 1.764, 23.448], [9.098, 8.16, 23.88], [3.83, 4.396, 18.46], [5.565, 7.062, 19.807], [2.219, 0.97, 12.563], [8.608, 3.826, 13.303], [1.855, 1.525, 14.921], [6.456, 0.606, 16.114], [0.263, 1.465, 11.346], [2.334, 3.871, 16.398], [4.762, 4.397, 12.827], [4.594, 5.237, 15.451], [9.569, 8.266, 16.334], [8.107, 10.262, 14.095], [6.98, 6.213, 16.013], [0.156, 4.478, 18.237], [3.588, 7.556, 15.486], [9.037, 4.706, 20.278], [4.858, 2.793, 16.68], [0.346, 5.67, 16.16]]}, "structure_after_r2SCAN": {"cell_angstrom": [10.5, 10.5, 29.0], "elements": "Si Si O O O Si O Si Si O O Si O O Si O O O O O O Si O O Si Si Si Si O O O Si O O O O Si O Si O O O O O Si O O O Si O O Si O Si O O Si O O O Si O Si O O O O O Si O Si O O O O Hf O Hf O Hf O O Hf O Hf Hf O O Hf O O O Hf O Hf O Hf O O O Hf O Hf O Hf Hf O Hf O O O O O O O O O O O O Hf O O O O Hf Hf O O Hf O O O Hf Hf Hf O Hf O O Hf O O O O Sr Sr Sr Sr O Sr O O O Sr O Sr O O Sr", "tags": "0110110001000111101101101011110110011101111111001001001110100000110001002121111122221222211212122111112211122121112121212212121212222122211122111111111111111111", "positions_angstrom": [[5.265, 9.789, 6.176], [7.555, 5.763, 9.24], [0.984, 7.738, 14.391], [4.364, 3.748, 6.581], [8.707, 5.39, 10.33], [1.145, 7.26, 11.374], [2.082, 4.79, 7.232], [4.171, 7.804, 8.19], [0.012, 1.104, 6.903], [3.813, 9.617, 11.854], [4.382, 6.175, 7.909], [0.307, 8.926, 5.912], [2.952, 1.602, 7.386], [7.45, 8.36, 12.239], [9.894, 8.689, 11.053], [3.363, 3.233, 14.08], [6.924, 5.829, 12.841], [5.263, 8.869, 7.554], [6.65, 2.849, 10.761], [9.27, 10.038, 11.679], [6.665, 4.502, 8.702], [3.862, 8.103, 11.354], [1.724, 2.902, 9.147], [0.81, 10.486, 6.015], [7.781, 9.916, 12.406], [8.231, 9.89, 6.148], [0.38, 8.942, 15.279], [6.632, 7.009, 11.824], [0.95, 6.031, 10.368], [1.734, 9.394, 16.108], [0.596, 0.721, 8.401], [3.668, 4.068, 15.43], [9.7, 1.932, 13.379], [3.448, 6.298, 5.54], [4.139, 8.991, 5.25], [10.138, 7.414, 12.065], [3.255, 0.624, 11.563], [4.513, 1.627, 11.644], [2.056, 1.378, 8.719], [2.629, 7.212, 11.989], [9.113, 8.321, 9.725], [0.014, 10.363, 14.511], [6.668, 6.764, 10.205], [6.429, 2.433, 13.334], [10.258, 4.902, 10.269], [6.764, 0.348, 11.612], [1.498, 8.148, 5.12], [10.365, 4.466, 8.708], [9.22, 0.855, 14.454], [6.758, 9.815, 5.49], [2.825, 8.132, 7.331], [5.674, 3.552, 9.601], [8.307, 6.558, 8.001], [2.994, 7.885, 5.724], [3.948, 8.046, 9.755], [2.683, 0.644, 9.996], [6.102, 1.815, 11.909], [8.932, 0.849, 6.54], [0.992, 8.777, 10.68], [9.318, 9.075, 5.222], [3.603, 5.219, 6.801], [0.397, 2.699, 6.793], [4.455, 2.186, 7.188], [5.073, 0.924, 6.351], [4.486, 4.315, 10.266], [10.384, 3.872, 11.454], [5.297, 2.321, 8.587], [10.45, 8.149, 7.33], [1.056, 3.74, 7.901], [5.06, 7.365, 12.122], [9.045, 8.014, 8.159], [8.076, 9.159, 7.582], [1.92, 6.118, 23.423], [7.057, 2.463, 17.58], [8.916, 6.118, 23.42], [8.936, 8.909, 18.029], [5.472, 10.2, 19.789], [3.661, 6.379, 19.356], [1.961, 7.48, 19.669], [7.226, 1.105, 19.282], [8.909, 3.309, 23.479], [1.915, 0.868, 23.429], [0.167, 2.16, 23.057], [0.171, 0.906, 21.474], [8.963, 3.23, 17.154], [8.923, 9.997, 21.96], [8.921, 0.87, 23.431], [0.166, 3.633, 21.671], [3.668, 7.408, 23.056], [3.557, 7.666, 17.651], [5.291, 2.215, 19.334], [5.418, 8.558, 23.483], [7.231, 6.311, 19.335], [5.414, 0.868, 23.416], [1.911, 8.905, 18.179], [7.176, 0.901, 21.473], [1.919, 4.746, 21.952], [8.823, 4.463, 15.531], [1.785, 4.949, 19.79], [8.995, 2.242, 19.127], [5.511, 3.805, 18.114], [8.727, 1.553, 15.801], [8.913, 4.744, 21.954], [7.154, 6.154, 21.473], [0.074, 6.279, 19.4], [3.735, 0.921, 19.423], [2.127, 2.188, 19.16], [5.411, 4.748, 21.956], [1.92, 3.31, 23.48], [8.949, 7.582, 19.539], [1.918, 8.56, 23.482], [0.331, 7.542, 17.783], [1.958, 10.221, 19.808], [0.136, 10.145, 17.969], [7.172, 8.879, 21.671], [3.756, 10.276, 17.799], [5.413, 6.116, 23.434], [8.866, 10.284, 19.772], [3.656, 0.899, 21.468], [0.374, 2.357, 17.333], [5.419, 9.99, 21.952], [5.411, 3.308, 23.48], [7.011, 5.073, 17.673], [3.669, 8.875, 21.663], [7.168, 10.25, 17.771], [3.663, 2.159, 23.049], [1.749, 3.834, 18.067], [3.665, 3.622, 21.655], [5.508, 4.967, 19.835], [7.167, 7.408, 23.058], [0.171, 8.879, 21.661], [0.172, 6.156, 21.468], [7.161, 3.628, 21.661], [0.18, 1.121, 19.245], [0.171, 7.412, 23.051], [1.92, 9.996, 21.954], [3.672, 6.152, 21.472], [5.439, 8.892, 17.925], [5.483, 8.824, 15.903], [7.255, 7.687, 17.697], [7.164, 2.162, 23.052], [8.923, 8.558, 23.483], [3.65, 4.79, 18.068], [5.404, 7.455, 19.411], [2.096, 0.988, 12.562], [8.454, 3.964, 13.122], [1.715, 1.672, 14.959], [6.226, 1.025, 15.71], [0.228, 1.588, 11.283], [2.122, 4.231, 16.046], [4.563, 4.589, 12.589], [4.427, 5.475, 15.075], [9.437, 8.528, 15.949], [7.936, 10.413, 13.93], [6.866, 6.504, 15.624], [-0.031, 4.817, 17.869], [3.452, 7.823, 15.155], [8.856, 5.091, 19.872], [4.581, 3.059, 16.378], [0.17, 5.964, 15.774]]}, "run_times": ["melt and quench of 2 cells with the learned potential PET-MAD, 64 runs (160 atoms): 2,060 to 5,392 s each on 4 vCPUs (AMD EPYC, Intel Xeon).", "r²SCAN relaxation, 127 runs (160 atoms): 83 to 706 s each on 16 vCPUs (AMD EPYC, Intel Xeon).", "HSE06 single point, 4 runs (160 atoms): 406 to 810 s each on 16 vCPUs (AMD EPYC, Intel Xeon)."]}